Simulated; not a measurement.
{"formula": "SrSnV2O8", "space_group": "C2/c", "property": "point defect", "of": {"defect": "V on Sn's site"}, "method": {"name": "HSE06 supercell at one k-point, with the atoms held where r²SCAN left them after a search in PBEsol, and corrected for its size", "program": "VASP 6.6.1, with our DFT code for the band gap and the permittivities, and pydefect 0.10.1 for the correction"}, "notes": ["Charges from +1 to −3 were calculated, in a supercell of 96 atoms whose images lie 10.3 Å apart. There, at one mean-value k-point, away from Γ, VASP relaxed 25 defect structures with PBEsol, and then, with r²SCAN, the best at each charge that the defect held. A relaxation stops, often at its first step in the second functional, once it is predicted to gain under 4 meV more in the first or 8 meV in the second, and that gain is counted. One that runs out of steps may have up to 50 meV left. The size correction (after Kumagai and Oba) uses a static permittivity of 7.3 to 10.4 by axis.", "Where V has a partly filled d or f shell, its levels are less sure, since its structures and spins come from semilocal functionals, and a hybrid too can misplace such a shell.", "Only the nearest neighbours are listed, so longer bonds may be left out.", "In such a compound of V, HSE06's gap may be too wide as well as too narrow, and the levels' depths err with it.", "The remaining notes are on the crystal's structure and ground state.", "In our tests on thirteen oxides of pentavalent V, the gap in r²SCAN was from 13% narrower than the measured one to 30% wider, and more often wider."], "caution": "Some of these results are doubtful; see the notes after them.", "values": {"host_band_gap_eV": 4.86, "stable_charges": [1, 0, -1], "transition_levels": [{"charges": "+1/0", "above_valence_band_eV": 1.78, "below_conduction_band_eV": 3.08}, {"charges": "0/-1", "above_valence_band_eV": 3.08, "below_conduction_band_eV": 1.77}]}, "structure": {"cell": {"a": 16.718, "b": 5.669, "c": 8.583, "beta": 118.91}, "sites": [["Sr", "4e", 0, 0.6724, 0.25], ["Sn", "4c", 0.25, 0.25, 0], ["V", "8f", 0.1404, 0.2327, 0.2611], ["O", "8f", 0.0396, 0.2804, 0.087], ["O", "8f", 0.1375, 0.0408, 0.8557], ["O", "8f", 0.1589, 0.4722, 0.4033], ["O", "8f", 0.2254, 0.2254, 0.2083]], "relaxed_in": "r²SCAN", "starting_structure": "a guess, made by putting other elements into another crystal's structure, and relaxing or resizing it with learned potentials"}, "ground_state": {"method": "r²SCAN", "program": "our DFT code", "energy_above_hull_meV_per_atom": 0, "magnetic_order": "none"}, "notes_on_the_results": {"notes": ["VASP then ran HSE06 on five of the defect's structures and on the perfect cell, with the atoms held. Those are the states that were stable in r²SCAN or might become so, with any other spin that lay lowest in PBEsol but that neither of the two could hold, and the hybrid hasn't tested any other charge. The valence-band top is the perfect cell's highest level, moved by r²SCAN's step from its k-point to the true top, and the gap of 4.9 eV is HSE06's by our DFT code. These values leave out spin–orbit coupling, which hardly changes the ground state's gap.", "As the Fermi level rises through the gap, the defect's charge goes from +1 to 0, then −1. (+1/0) lies 1.78 eV above the valence-band top and 3.08 eV below the conduction-band bottom. (0/−1) lies 3.08 eV above the valence-band top and 1.77 eV below the conduction-band bottom.", "Counting from the valence-band top, the study from r²SCAN's energies, in the same gap, has (+1/0) at 2.31 eV; (0/−1) at 3.36 eV; (−1/−2) at 4.52 eV.", "At a charge of +1, it has 6 O at 1.85 to 1.90 Å, where Sn had 6 O at 2.02 to 2.07 Å. At a charge of 0, with one unpaired electron and 82% of the atoms' spin on one V, it has 6 O at 1.90 to 1.95 Å, where Sn had 6 O at 2.02 to 2.07 Å. At a charge of −1, with two unpaired electrons and 82% of the atoms' spin on one V, it has 6 O at 1.93 to 2.00 Å, where Sn had 6 O at 2.02 to 2.07 Å.", "At a charge of −1, HSE06 leaves a force of 1.0 eV/Å, net of any in the perfect cell, on an atom, so that state might gain up to some tenths of an eV by relaxing.", "These further numbers aren't settled. A state at a charge of −3 isn't counted, since a carrier is held only weakly or loosely, and a distortion that wasn't calculated might trap it. If it is counted, then by HSE06's own states, at +1, 0, −1, −2 and −3, the uncounted state at a charge of −3 misses being stable by 0.06 eV. The energy of so spread an electron depends on the cell. At its one k-point, the perfect crystal's lowest empty level lies 0.02 eV above the conduction-band bottom, and the electron gains up to 0.09 eV by exchange with itself."], "on_the_method": {"known_error": "This sort of defect wasn't checked systematically, but donors' levels deeper than 0.1 eV were 0.3 eV from measured ones on average, and anion vacancies' 0.5 eV."}}, "run_times": {"this_property": ["Our DFT code, HSE06 single point with band energies (24 atoms, 16 k-points, bands at 2 k-points): 61 s on 16 vCPUs (Intel Xeon).", "Our DFT code, r²SCAN single point with band energies (24 atoms, 60 k-points, bands at 4 k-points): 9 s on 16 vCPUs (Intel Xeon).", "Our DFT code, r²SCAN DFPT Γ-point phonons, permittivity and Born charges with their ground state (24 atoms, 24 k-points, further k-points of its own for the field's response): 54 s on 16 vCPUs (Intel Xeon).", "pydefect, finite-size charge corrections, 31 runs: 2 to 5 s each on 4 vCPUs, summing to 81 s.", "Its runs, timed or not, include those on the perfect crystal, and the semilocal search for the defect's structures."]}}